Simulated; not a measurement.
{"material": "amorphous SiO₂/largely crystalline HfO₂ with an oxide layer of Sn, at 10.9×10¹⁴ cations/cm²", "family": "thinner and thicker dipole layers between amorphous silica and largely crystalline hafnia", "design": {"dopant": "Sn", "codopant": null, "share": 50, "cations": 12}, "added_cations_1e14_per_cm2": {"Sn": 10.88}, "method": "Learned potentials made this structure. NEP89 quenched the two films, and PET-MAD relaxed them, and then, with every mass set to 25 u, melted the middle of the stack at 5000 K, held it at 3200 K for 4.5 ps, cooled it to 1400 K in 9 ps and then to 100 K, and relaxed it. r²SCAN at 500 eV (PAW, Γ point, dipole correction) then relaxed it for up to 12 steps, towards 0.12 eV/Å. Atoms tagged 0 stayed where the potentials put them, and those tagged 2 moved as one body. The undoped stacks' and crystalline oxides' values were calculated beforehand in the DFT code, with the same PAW files. A threshold shift is the vacuum step of a blank, which is the same stack with a layer of HfO₂, less this stack's. The blank's layer has as many cations as this one. What HSE06 adds to the blank is taken from a blank with eight. No cell was tested for whether bonds still join the silica to the hafnia.", "check_against_measurements": "At this dose the method failed its check. With La, Al and Y, mean shifts from the blank were 0.37 V off, where predicting no shift gives 0.29, though the three came out in the measured order. From the stack with no layer, which wasn't the check's zero, they were 0.20 V off. The measured values were interpolated or scaled from other doses, and the other elements and quantities are unchecked at this one. No measured shift was compared for Sn.", "limits": "There is no silicon channel, gate metal or fixed charge, and the layer was put at the interface by hand. The potentials have no explicit long-range electrostatics. PET-MAD's energies favour large dipoles more than r²SCAN's do, so it probably exaggerates differences between layers. The slab's free faces can set its gap. The melt's height is fixed by an assumed volume for each oxide, which the added thickness mostly repeats.", "note": "This is one small glass. Its step scatters from glass to glass by 0.6 to 1.2 V, depending on the layer, so only the mean of many is a prediction. A state's shares are as the DFT code divides it among the atoms, and another division would give other shares.", "zero_of_the_shifts": "The blank only adds HfO₂ to HfO₂, which should shift nothing, yet its vacuum step lies 0.41 ± 0.05 V from that of the stack with no layer, for an unknown cause. So the zero of these shifts is unsure by about that much, and those from the blank were mostly more negative than the measured ones.", "threshold_shift_of_all_cells_V": {"mean": 0.073, "standard_error": 0.07, "cells": 122, "mean_from_the_stack_with_no_layer": 0.473}, "r2SCAN": {"vacuum_step_hafnia_less_silica_eV": -2.798, "slab_gap_eV": 2.185, "highest_filled_state_shares": {"O": 0.96, "Si": 0.02, "Hf": 0.01, "Sn": 0.01}, "lowest_empty_state_shares": {"O": 0.54, "Si": 0.01, "Hf": 0.04, "Sn": 0.41}, "threshold_shift_V": 0.806, "largest_force_left_eV_per_angstrom": 0.06, "dopants": {"Sn": {"effective_coordination_number": 5.0, "oxygen_bond_angstrom": 2.025, "share_of_its_oxygens_on_Si": 0.35, "share_of_its_oxygens_on_Hf": 0.62}}, "Si_O_Si_bridges": 38, "oxygens_on_one_Si": 20, "O_O_bonds": 0}, "structure_from_the_learned_potentials": {"cell_angstrom": [10.5, 10.5, 31.0], "elements": "O O Si O Si Si Si O O O O Si O O O O O O O Si O Si O Si O Si Si O O Si O Si O O O O O Si O O Si O Si Si O O Si O O O O Si Si O O O Si O Si O O O O O O O O Si O Si Si O Hf O O Hf O Hf O O Hf O Hf O O O O O Hf Hf O O Hf O O O O Hf O O Hf O O O O O O O Hf Hf O O O O Hf O Hf O Hf Hf O O Hf Hf Hf O O Hf O O Hf O Hf O O O O Hf O Hf O O O O Sn Sn Sn O O O O Sn O O O O O O Sn O Sn O O O Sn Sn O O O O O Sn O Sn O Sn O Sn O O", "tags": "011100011011011010010101011011011011110001000101111110110001100010011101221111111222212112211211212112111122122121222221122211212222211122112121111111111111111111111111111111111111", "positions_angstrom": [[1.367, 3.552, 9.095], [10.301, 4.64, 10.879], [6.864, 4.884, 9.62], [1.182, 6.092, 12.689], [2.68, 0.043, 7.3], [1.785, 3.06, 7.598], [7.221, 2.867, 5.983], [8.037, 8.744, 13.748], [0.268, 5.71, 17.627], [1.906, 1.447, 7.531], [6.549, 9.321, 11.626], [6.29, 5.874, 16.073], [5.672, 4.278, 8.686], [8.868, 1.842, 21.995], [6.116, 4.442, 12.949], [3.459, 10.0, 8.646], [4.399, 1.034, 15.07], [0.466, 3.497, 6.673], [2.461, 7.602, 8.625], [2.288, 2.877, 13.327], [6.526, 1.433, 5.582], [2.936, 9.007, 12.205], [8.234, 2.994, 7.336], [7.676, 9.944, 10.632], [9.153, 5.465, 6.606], [6.544, 8.623, 13.124], [9.322, 1.544, 11.821], [6.089, 9.77, 6.816], [7.931, 1.017, 11.031], [9.094, 5.622, 14.639], [8.081, 5.749, 8.924], [0.086, 8.721, 10.865], [9.956, 0.471, 12.83], [5.876, 3.805, 6.196], [1.327, 9.092, 11.87], [10.212, 7.158, 10.923], [6.108, 5.876, 10.654], [0.716, 3.359, 10.584], [10.291, 7.312, 7.919], [7.688, 7.738, 7.394], [4.943, 3.433, 7.507], [6.665, 0.3, 21.319], [8.811, 6.591, 7.726], [9.366, 3.856, 6.453], [3.839, 0.305, 6.152], [3.679, 8.5, 10.818], [5.399, 0.698, 6.548], [1.708, 3.205, 11.859], [6.214, 7.081, 12.916], [9.107, 9.34, 11.029], [3.998, 5.71, 12.257], [10.321, 5.884, 11.922], [5.604, 5.778, 12.193], [5.242, 8.067, 8.606], [7.418, 3.598, 10.408], [2.32, 4.164, 14.34], [3.756, 8.474, 9.177], [8.5, 3.417, 5.064], [6.584, 8.789, 7.983], [6.031, 1.267, 12.952], [3.188, 8.066, 13.537], [1.533, 9.385, 7.003], [3.312, 3.668, 7.296], [7.314, 9.8, 9.032], [8.724, 2.703, 12.771], [0.505, 9.265, 9.396], [5.182, 1.82, 7.739], [4.486, 0.934, 16.674], [10.334, 1.989, 10.64], [4.5, 1.055, 13.431], [1.046, 8.33, 8.182], [3.597, 10.428, 12.664], [8.458, 9.672, 24.402], [4.96, 0.607, 25.929], [0.875, 2.567, 17.099], [0.771, 6.424, 19.388], [9.559, 7.614, 19.91], [10.201, 0.388, 21.708], [7.995, 5.335, 19.144], [1.566, 9.883, 22.319], [2.818, 9.458, 18.218], [10.205, 5.54, 24.12], [1.453, 4.421, 24.406], [3.208, 0.284, 24.117], [3.206, 5.531, 24.111], [10.26, 3.176, 19.685], [10.208, 0.289, 24.109], [2.665, 0.395, 19.815], [0.651, 7.803, 16.296], [6.707, 7.007, 25.502], [1.455, 0.606, 25.93], [8.121, 1.667, 18.113], [1.255, 0.689, 15.891], [1.453, 3.048, 25.88], [10.138, 0.475, 19.795], [10.225, 5.462, 20.985], [4.952, 3.049, 25.884], [1.336, 1.846, 18.995], [3.205, 3.005, 23.924], [1.184, 1.849, 21.526], [7.047, 8.96, 21.082], [8.454, 5.86, 25.936], [1.659, 4.327, 22.265], [2.962, 3.075, 19.601], [7.035, 3.31, 20.373], [4.621, 2.069, 21.726], [10.206, 8.262, 23.923], [6.706, 8.261, 23.919], [6.775, 5.333, 21.092], [10.207, 7.01, 25.508], [4.957, 5.858, 25.925], [2.589, 5.696, 19.736], [10.208, 3.013, 23.922], [5.022, 4.864, 19.629], [3.208, 7.004, 25.499], [3.207, 8.257, 23.915], [10.208, 1.756, 25.504], [6.708, 0.288, 24.112], [6.708, 1.754, 25.507], [3.128, 0.823, 21.707], [7.751, 6.973, 21.855], [8.458, 0.606, 25.93], [1.457, 9.671, 24.401], [3.207, 1.754, 25.508], [10.254, 3.587, 21.737], [4.177, 6.504, 21.502], [8.456, 8.301, 25.876], [3.439, 4.416, 21.202], [4.956, 8.299, 25.873], [8.459, 3.048, 25.878], [4.956, 4.416, 24.405], [6.708, 5.536, 24.114], [8.457, 4.423, 24.408], [7.696, 9.346, 19.226], [4.418, 9.658, 22.194], [2.991, 4.514, 17.039], [1.459, 8.3, 25.874], [4.958, 9.67, 24.401], [8.834, 9.335, 22.128], [9.762, 7.216, 21.915], [1.459, 5.859, 25.931], [8.362, 4.401, 22.322], [6.702, 3.009, 23.927], [4.957, 6.47, 15.254], [4.359, 6.793, 19.304], [9.244, 10.058, 14.395], [2.796, 6.079, 13.748], [5.295, 2.035, 17.506], [10.009, 4.38, 15.177], [6.306, 7.235, 19.886], [9.694, 6.983, 15.263], [6.88, 2.868, 12.147], [1.368, 8.031, 18.308], [3.93, 7.641, 17.583], [9.292, 8.582, 17.301], [5.295, 4.435, 22.236], [1.239, 7.442, 21.465], [7.548, 5.447, 15.145], [1.198, 4.463, 16.219], [1.569, 1.751, 14.255], [4.413, 3.715, 18.02], [6.742, 7.166, 16.994], [2.932, 1.057, 17.227], [9.506, 0.683, 16.014], [9.18, 10.458, 18.049], [8.028, 7.411, 18.467], [5.559, 9.258, 14.262], [3.574, 8.546, 19.917], [0.493, 9.403, 14.998], [5.913, 4.636, 17.032], [4.872, 9.911, 17.097], [4.413, 8.381, 15.679], [3.809, 2.457, 13.014], [3.053, 8.131, 21.836], [2.539, 9.201, 16.125], [8.403, 3.395, 18.884], [9.104, 5.723, 12.997], [6.693, 2.139, 21.955], [0.842, 0.041, 17.82], [1.893, 6.423, 15.524]]}, "structure_after_r2SCAN": {"cell_angstrom": [10.5, 10.5, 31.0], "elements": "O O Si O Si Si Si O O O O Si O O O O O O O Si O Si O Si O Si Si O O Si O Si O O O O O Si O O Si O Si Si O O Si O O O O Si Si O O O Si O Si O O O O O O O O Si O Si Si O Hf O O Hf O Hf O O Hf O Hf O O O O O Hf Hf O O Hf O O O O Hf O O Hf O O O O O O O Hf Hf O O O O Hf O Hf O Hf Hf O O Hf Hf Hf O O Hf O O Hf O Hf O O O O Hf O Hf O O O O Sn Sn Sn O O O O Sn O O O O O O Sn O Sn O O O Sn Sn O O O O O Sn O Sn O Sn O Sn O O", "tags": "011100011011011010010101011011011011110001000101111110110001100010011101221111111222212112211211212112111122122121222221122211212222211122112121111111111111111111111111111111111111", "positions_angstrom": [[1.367, 3.552, 9.095], [10.272, 4.657, 10.825], [6.873, 4.883, 9.591], [1.184, 6.093, 12.65], [2.68, 0.043, 7.3], [1.785, 3.06, 7.598], [7.221, 2.867, 5.983], [8.033, 8.754, 13.723], [0.335, 5.869, 17.445], [1.906, 1.447, 7.531], [6.557, 9.391, 11.578], [6.353, 5.998, 15.928], [5.672, 4.278, 8.686], [8.994, 2.091, 21.765], [6.159, 4.522, 12.949], [3.459, 10.0, 8.646], [4.468, 1.196, 14.922], [0.466, 3.497, 6.673], [2.461, 7.602, 8.625], [2.398, 2.974, 13.19], [6.526, 1.433, 5.582], [2.954, 9.079, 12.154], [8.234, 2.994, 7.336], [7.713, 9.973, 10.6], [9.153, 5.465, 6.606], [6.56, 8.686, 13.048], [9.332, 1.589, 11.78], [6.089, 9.77, 6.816], [7.99, 1.04, 10.962], [9.161, 5.722, 14.509], [8.081, 5.749, 8.924], [0.101, 8.745, 10.858], [9.979, 0.511, 12.771], [5.876, 3.805, 6.196], [1.341, 9.131, 11.862], [10.288, 7.176, 10.843], [6.149, 5.898, 10.618], [0.717, 3.398, 10.553], [10.291, 7.312, 7.919], [7.688, 7.738, 7.394], [4.943, 3.433, 7.507], [6.835, 0.546, 21.029], [8.811, 6.591, 7.726], [9.366, 3.856, 6.453], [3.839, 0.305, 6.152], [3.696, 8.516, 10.81], [5.399, 0.698, 6.548], [1.771, 3.349, 11.772], [6.208, 7.153, 12.849], [9.104, 9.312, 11.053], [4.034, 5.747, 12.148], [10.34, 5.912, 11.838], [5.64, 5.827, 12.143], [5.242, 8.067, 8.606], [7.431, 3.596, 10.371], [2.454, 4.221, 14.252], [3.756, 8.474, 9.177], [8.5, 3.417, 5.064], [6.584, 8.789, 7.983], [6.094, 1.308, 12.844], [3.236, 8.133, 13.484], [1.533, 9.385, 7.003], [3.312, 3.668, 7.296], [7.314, 9.8, 9.032], [8.74, 2.74, 12.743], [0.505, 9.265, 9.396], [5.182, 1.82, 7.739], [4.55, 1.082, 16.517], [10.385, 2.015, 10.642], [4.556, 1.135, 13.293], [1.046, 8.33, 8.182], [3.62, 10.5, 12.588], [8.598, 9.957, 24.123], [5.1, 0.892, 25.651], [0.922, 2.72, 16.897], [0.872, 6.634, 19.167], [9.653, 7.861, 19.656], [10.336, 0.646, 21.464], [8.121, 5.582, 18.903], [1.718, 10.171, 22.055], [2.893, 9.658, 18.008], [10.345, 5.825, 23.842], [1.593, 4.706, 24.127], [3.348, 0.569, 23.839], [3.346, 5.816, 23.833], [10.356, 3.441, 19.421], [10.348, 0.574, 23.831], [2.765, 0.601, 19.592], [0.732, 7.93, 16.107], [6.848, 7.292, 25.224], [1.596, 0.891, 25.652], [8.226, 1.896, 17.876], [1.301, 0.812, 15.686], [1.593, 3.333, 25.602], [10.209, 0.75, 19.564], [10.344, 5.731, 20.775], [5.093, 3.334, 25.606], [1.43, 2.042, 18.774], [3.345, 3.29, 23.645], [1.288, 2.116, 21.253], [7.164, 9.203, 20.815], [8.595, 6.144, 25.658], [1.769, 4.592, 22.012], [3.11, 3.254, 19.483], [7.167, 3.556, 20.096], [4.837, 2.285, 21.537], [10.346, 8.548, 23.645], [6.847, 8.546, 23.641], [6.922, 5.579, 20.826], [10.347, 7.295, 25.23], [5.097, 6.143, 25.647], [2.698, 5.923, 19.514], [10.348, 3.298, 23.644], [5.135, 5.1, 19.426], [3.348, 7.289, 25.22], [3.347, 8.542, 23.636], [10.348, 2.041, 25.225], [6.849, 0.573, 23.834], [6.848, 2.039, 25.229], [3.278, 1.134, 21.436], [7.884, 7.228, 21.614], [8.598, 0.891, 25.651], [1.597, 9.956, 24.123], [3.347, 2.039, 25.23], [10.379, 3.846, 21.456], [4.257, 6.784, 21.274], [8.596, 8.586, 25.597], [3.551, 4.712, 20.994], [5.096, 8.584, 25.595], [8.599, 3.333, 25.599], [5.096, 4.701, 24.126], [6.848, 5.821, 23.835], [8.597, 4.708, 24.129], [7.788, 9.577, 18.945], [4.551, 9.938, 21.917], [3.058, 4.608, 16.933], [1.599, 8.585, 25.596], [5.098, 9.955, 24.123], [8.966, 9.599, 21.85], [9.882, 7.498, 21.663], [1.599, 6.144, 25.653], [8.478, 4.646, 22.048], [6.842, 3.294, 23.648], [5.001, 6.544, 15.134], [4.478, 7.009, 19.075], [9.243, 10.088, 14.297], [2.847, 6.133, 13.62], [5.364, 2.155, 17.383], [10.088, 4.49, 15.038], [6.418, 7.462, 19.657], [9.784, 7.091, 15.089], [6.904, 2.95, 12.124], [1.443, 8.225, 18.101], [3.94, 7.772, 17.361], [9.373, 8.775, 17.053], [5.42, 4.72, 21.984], [1.349, 7.757, 21.182], [7.636, 5.562, 15.055], [1.285, 4.591, 16.066], [1.672, 1.826, 14.063], [4.523, 3.857, 17.879], [6.775, 7.326, 16.819], [2.986, 1.238, 17.03], [9.555, 0.812, 15.834], [9.271, 10.666, 17.836], [8.131, 7.626, 18.214], [5.584, 9.373, 14.157], [3.75, 8.788, 19.659], [0.534, 9.51, 14.825], [6.039, 4.746, 16.904], [4.884, 10.05, 16.938], [4.411, 8.47, 15.488], [3.902, 2.538, 12.814], [3.169, 8.436, 21.557], [2.578, 9.371, 15.929], [8.506, 3.647, 18.566], [9.095, 5.802, 12.878], [6.877, 2.38, 21.68], [0.922, 0.222, 17.645], [1.991, 6.526, 15.396]]}, "run_times": ["melt and quench of 2 cells with the learned potential PET-MAD, 64 runs (180 atoms): 2,368 to 6,278 s each on 4 vCPUs (AMD EPYC, Intel Xeon).", "r²SCAN relaxation, 126 runs (180 atoms): 95 to 953 s each on 16 vCPUs (AMD EPYC, Intel Xeon).", "HSE06 single point, 4 runs (180 atoms): 495 to 912 s each on 16 vCPUs (AMD EPYC, Intel Xeon)."]}